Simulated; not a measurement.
{"formula": "SrYIn", "space_group": "Pnma", "property": "orbital make-up of the electronic states", "method": {"name": "r²SCAN, with Löwdin's projections of the states", "program": "our DFT code", "known_error": "In our tests on 61 crystals, our DFT code and VASP agreed within 0.05 eV on a centre and 1 point on a share nine times in ten, but another choice of orbitals often changes a share by 10 to 60% of itself, and typically moves a centre by 0.1 eV, or by 0.3 for an early metal's d and 0.7 for a metal's p."}, "notes": ["Our DFT code projects the states on free atoms' orbitals, made orthogonal by Löwdin's method, and our own script averages over energy, so counts and shares are approximate.", "A shell's centre is the mean energy of the middle 80% of its filled states, over all its element's atoms, and its marks are the means around their 10% and 90% points. Its count includes its share of the bonds, so a formally empty shell has one too.", "Energies are from the valence-band top, and states are counted down to −17 eV. A shell may have gaps between its marks, so its centre is a mean and needn't be a level. Weight in a distant band can pull a mark far out, and the centre too.", "The shares of the highest filled and the lowest empty state are means over any states that are degenerate with them. Those within 0.3 eV can differ, since a flatter band nearby can outweigh that state.", "The rest of the states lies in shells that aren't named, such as most elements' outer s, or in no orbital, as between the atoms. Most metals' empty p shells aren't projected on, so their neighbours' counts and shares take in part of that weight.", "The empty d shell of Sr is projected on for the shares, and not for the counts.", "The d shells of Sr and Y are wide enough to take in part of the neighbours' states, so their weight in the filled states can be too high.", "These states are calculated without spin–orbit coupling, which would split In 5p.", "The remaining notes are on the crystal's structure and ground state.", "In an intermetallic compound, boride, carbide or silicide of a transition metal, the gap in r²SCAN can be too wide as well as too narrow."], "structure": {"cell": {"a": 8.504, "b": 5.242, "c": 9.249}, "sites": [["Sr", "4c", 0.0173, 0.25, 0.1825], ["Y", "4c", 0.1496, 0.25, 0.5774], ["In", "4c", 0.2807, 0.25, 0.8981]], "relaxed_in": "r²SCAN", "starting_structure": "a calculated one from the Alexandria database"}, "values": {"filled_shells": {"Y 4d": {"electrons_per_atom": 1.9, "centre_eV": -1.25, "lower_mark_eV": -4.3, "upper_mark_eV": -0.4}, "In 5s": {"electrons_per_atom": 1.4, "centre_eV": -5.31, "lower_mark_eV": -5.9, "upper_mark_eV": -4.2}, "In 5p": {"electrons_per_atom": 3.2, "centre_eV": -1.11, "lower_mark_eV": -2.3, "upper_mark_eV": -0.3}}, "shares_within_0.3_eV_of_the_valence_band_top_percent": {"In 5p": 53, "Y 4d": 25, "Sr 4d": 17, "the rest": 5}, "shares_within_0.3_eV_of_the_conduction_band_bottom_percent": {"Y 4d": 50, "Sr 4d": 26, "In 5p": 9, "In 5s": 1, "the rest": 13}, "shares_of_the_highest_filled_state_percent": {"In 5p": 78, "Y 4d": 16, "Sr 4d": 1, "the rest": 5}, "shares_of_the_lowest_empty_state_percent": {"Y 4d": 38, "Sr 4d": 37, "In 5p": 9, "In 5s": 1, "the rest": 14}}, "ground_state": {"method": "r²SCAN", "program": "our DFT code", "energy_above_hull_meV_per_atom": 27, "magnetic_order": "none"}, "run_times": {"this_property": ["Our DFT code, r²SCAN single point with density of states, 2 runs (12 atoms, 96 k-points, 462-point k-mesh for the density of states): 33 to 42 s each on 16 vCPUs (AMD EPYC).", "Of these, the runs added for the analysis of the shells (methods run: r²SCAN) used 11 vCPU-minutes.", "Of these, the runs added for the analysis of the band edges (methods run: r²SCAN) used 8.8 vCPU-minutes.", "A calculation may also rest on runs that weren't added for it."]}}